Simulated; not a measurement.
{"series": "the vacancy at site 48 in a stack of amorphous HfO₂ on amorphous Al₂O₃, and in stacks made from the same glass, by the share of Zr among Hf and Zr", "what_changes": "the share of Zr among Hf and Zr, and with it the glass's own bonds and built-in field, as it rearranged when its cations were replaced. So a change between members is partly an accident of this small cell, and needn't have the sign of the mean over a film", "about": "These values are gathered from the members' own records, and the series may have further members that aren't given here. A pair of members is compared in the methods that have both. The methods disagree on it if two put it in opposite orders, each by more than any stated margin, and it's otherwise too close to tell if one is within that margin. Signs are counted likewise. A percentage is null where the mean size is within the margin. Agreement between methods doesn't show that they're right.", "quantities": [{"quantity": "the level +2/+1, in eV over the valence edge that each member names", "methods_and_checks": ["Plane-wave PAW DFT, with waves that fade out about a cutoff of 510 eV and end at 561, the one k-point (¼, ¼, ¼) and 0.01 eV of Gaussian smearing. The meta-GGA r²SCAN and the screened hybrid HSE06 each relaxed all the atoms, at a fixed lattice. Each cell is a periodic stack of 200 to 350 atoms or so, and a charge's images are corrected for in a model of layered dielectrics. Each charge has the lowest form that a search found near that site with the charge kept at the defect. Where a level lies outside the stack's gap, one of its charges is only metastable, and may lie several eV over a form that gives its carrier to the bands. A layer's band edges are calculated apart, in the same functional on a k-mesh, and lined up by the potential at its inner atoms. They are the bulk material's, and lack a thin layer's confinement, though a monolayer's are those of the lone sheet. A crystal's have r²SCAN's shift from spin–orbit coupling, which nothing else has, and a glass's lie in the tails of its bands. Against 10 measured levels of dangling bonds at Si and SiC under SiO₂, HSE06 was 0.58 eV off on average (28% of the gap). That failed our check, as it did no better between like cases than predicting no change. On Si its +1/0 levels were on average 0.31 eV too low (28%), and its 0/−1 levels 0.13 eV too high (12%). On SiC those of a C adatom over a second-layer C, which may not be the measured centre, were 2.01 eV too high (62%). Against 46 measured levels of main-group defects in bulk crystals, placed in the middle of such stacks' channels, HSE06 gave a value for 43, and was 0.13 eV off on average (7% of the gap). That missed our marks, but beat predicting no change between like cases. Against 24 measured levels of transition metals placed likewise, HSE06 was 0.18 eV off on average (13% of the gap). That passed our check. Against 9 measured levels in insulators, which are less surely assigned, HSE06 gave a value for 7, and was 0.54 eV off on average (8% of the insulator's calculated gap), mostly too low. That missed our marks, but beat predicting no change between like cases. Against 36 measured valence offsets at insulators, HSE06 was 0.73 eV off on average (36% of their size), mostly too low. That missed our marks, but beat predicting no change between like cases. HSE06's isotropic hyperfine couplings were a median of 22% from 9 measured ones. That missed our marks, but beat predicting no change between like cases. No vacancy was annealed. An ionic glass can close up around an ionised one, so charge +2 may reach lower forms, which would raise its levels. In two bulk cells of amorphous IGZO, anneals gained 0.5 to 0.9 eV, though much of that may have been the glass's own ageing."], "members": [{"member": "0%: a vacancy of O, 1.9 Å into the amorphous HfO₂ from interface 1, amorphous HfO₂ under amorphous Al₂O₃ (at O48, which was bonded to three Hf), from the valence edge of amorphous HfO₂", "note": "In HSE06 these two charges are never the lowest together. In HSE06's charge +2 every held start rebonded, so that the defect left the site at which it was made, or spread into the glass. A level to a charge that stayed includes that rearrangement, which needn't be undone when the carrier returns.", "HSE06": 5.55, "HISS": 6.25, "TASK": 5.27, "r²SCAN": 4.67}, {"member": "100%: a vacancy of O, 2.0 Å into the amorphous ZrO₂ from interface 1, amorphous ZrO₂ under amorphous Al₂O₃ (at O48, which was bonded to three Zr), from the valence edge of amorphous ZrO₂", "note": "In HSE06 these two charges are never the lowest together. In HSE06 the search found a lower electronic state for charge −2, whose energy is given without a relaxation of its own. In HSE06's charge +2 every held start rebonded, so that the defect left the site at which it was made, or spread into the glass. A level to a charge that stayed includes that rearrangement, which needn't be undone when the carrier returns. In r²SCAN charge +1 lies 0.30 eV lower, by its relaxation alone, once the defect has moved to a site nearby, which isn't counted here. In charge 0 the atoms ended in different forms in HSE06 and r²SCAN, so part of their difference is one of structure. A cell of twice the area moves HSE06's energy of charge +2 by -1.06 eV, −1 by -0.18 eV and −2 by -0.30 eV, so the values aren't converged to better than that. In a cell of twice the area, charge +2 and −2 relaxed to other bonds, which is part of its change there.", "HSE06": 4.38, "HISS": 5.08, "r²SCAN": 3.51}], "agreement": {"margin": 0.05, "HISS against HSE06": {"on_each_member's_sign": {"agree": 2, "disagree": 0}, "on_each_pair's_order": {"agree": 1, "disagree": 0}, "mean_difference": 0.7, "mean_absolute_difference_as_percent_of_the_mean_size": 14.1, "mean_absolute_difference_in_changes_between_members_as_percent_of_their_mean_size": 0.0}, "r²SCAN against HSE06": {"on_each_member's_sign": {"agree": 2, "disagree": 0}, "on_each_pair's_order": {"agree": 1, "disagree": 0}, "mean_difference": -0.875, "mean_absolute_difference_as_percent_of_the_mean_size": 17.6, "mean_absolute_difference_in_changes_between_members_as_percent_of_their_mean_size": 0.9}}}, {"quantity": "the level +1/0, in eV over the valence edge that each member names", "methods_and_checks": ["Plane-wave PAW DFT, with waves that fade out about a cutoff of 510 eV and end at 561, the one k-point (¼, ¼, ¼) and 0.01 eV of Gaussian smearing. The meta-GGA r²SCAN and the screened hybrid HSE06 each relaxed all the atoms, at a fixed lattice. Each cell is a periodic stack of 200 to 350 atoms or so, and a charge's images are corrected for in a model of layered dielectrics. Each charge has the lowest form that a search found near that site with the charge kept at the defect. Where a level lies outside the stack's gap, one of its charges is only metastable, and may lie several eV over a form that gives its carrier to the bands. A layer's band edges are calculated apart, in the same functional on a k-mesh, and lined up by the potential at its inner atoms. They are the bulk material's, and lack a thin layer's confinement, though a monolayer's are those of the lone sheet. A crystal's have r²SCAN's shift from spin–orbit coupling, which nothing else has, and a glass's lie in the tails of its bands. Against 10 measured levels of dangling bonds at Si and SiC under SiO₂, HSE06 was 0.58 eV off on average (28% of the gap). That failed our check, as it did no better between like cases than predicting no change. On Si its +1/0 levels were on average 0.31 eV too low (28%), and its 0/−1 levels 0.13 eV too high (12%). On SiC those of a C adatom over a second-layer C, which may not be the measured centre, were 2.01 eV too high (62%). Against 46 measured levels of main-group defects in bulk crystals, placed in the middle of such stacks' channels, HSE06 gave a value for 43, and was 0.13 eV off on average (7% of the gap). That missed our marks, but beat predicting no change between like cases. Against 24 measured levels of transition metals placed likewise, HSE06 was 0.18 eV off on average (13% of the gap). That passed our check. Against 9 measured levels in insulators, which are less surely assigned, HSE06 gave a value for 7, and was 0.54 eV off on average (8% of the insulator's calculated gap), mostly too low. That missed our marks, but beat predicting no change between like cases. Against 36 measured valence offsets at insulators, HSE06 was 0.73 eV off on average (36% of their size), mostly too low. That missed our marks, but beat predicting no change between like cases. HSE06's isotropic hyperfine couplings were a median of 22% from 9 measured ones. That missed our marks, but beat predicting no change between like cases. No vacancy was annealed. An ionic glass can close up around an ionised one, so charge +2 may reach lower forms, which would raise its levels. In two bulk cells of amorphous IGZO, anneals gained 0.5 to 0.9 eV, though much of that may have been the glass's own ageing."], "members": [{"member": "0%: a vacancy of O, 1.9 Å into the amorphous HfO₂ from interface 1, amorphous HfO₂ under amorphous Al₂O₃ (at O48, which was bonded to three Hf), from the valence edge of amorphous HfO₂", "note": "In HSE06 these two charges are never the lowest together. In HSE06's charge +2 every held start rebonded, so that the defect left the site at which it was made, or spread into the glass. A level to a charge that stayed includes that rearrangement, which needn't be undone when the carrier returns.", "HSE06": 3.94, "HISS": 4.5, "TASK": 3.71, "r²SCAN": 3.24}, {"member": "100%: a vacancy of O, 2.0 Å into the amorphous ZrO₂ from interface 1, amorphous ZrO₂ under amorphous Al₂O₃ (at O48, which was bonded to three Zr), from the valence edge of amorphous ZrO₂", "note": "In HSE06 these two charges are never the lowest together. In HSE06 the search found a lower electronic state for charge −2, whose energy is given without a relaxation of its own. In HSE06's charge +2 every held start rebonded, so that the defect left the site at which it was made, or spread into the glass. A level to a charge that stayed includes that rearrangement, which needn't be undone when the carrier returns. In r²SCAN charge +1 lies 0.30 eV lower, by its relaxation alone, once the defect has moved to a site nearby, which isn't counted here. In charge 0 the atoms ended in different forms in HSE06 and r²SCAN, so part of their difference is one of structure. A cell of twice the area moves HSE06's energy of charge +2 by -1.06 eV, −1 by -0.18 eV and −2 by -0.30 eV, so the values aren't converged to better than that. In a cell of twice the area, charge +2 and −2 relaxed to other bonds, which is part of its change there.", "HSE06": 4.21, "HISS": 4.73, "r²SCAN": 3.51}], "agreement": {"margin": 0.05, "HISS against HSE06": {"on_each_member's_sign": {"agree": 2, "disagree": 0}, "on_each_pair's_order": {"agree": 1, "disagree": 0}, "mean_difference": 0.54, "mean_absolute_difference_as_percent_of_the_mean_size": 13.3, "mean_absolute_difference_in_changes_between_members_as_percent_of_their_mean_size": 14.8}, "r²SCAN against HSE06": {"on_each_member's_sign": {"agree": 2, "disagree": 0}, "on_each_pair's_order": {"agree": 1, "disagree": 0}, "mean_difference": -0.7, "mean_absolute_difference_as_percent_of_the_mean_size": 17.2, "mean_absolute_difference_in_changes_between_members_as_percent_of_their_mean_size": 0.0}}}, {"quantity": "the level 0/−1, in eV over the valence edge that each member names", "methods_and_checks": ["Plane-wave PAW DFT, with waves that fade out about a cutoff of 510 eV and end at 561, the one k-point (¼, ¼, ¼) and 0.01 eV of Gaussian smearing. The meta-GGA r²SCAN and the screened hybrid HSE06 each relaxed all the atoms, at a fixed lattice. Each cell is a periodic stack of 200 to 350 atoms or so, and a charge's images are corrected for in a model of layered dielectrics. Each charge has the lowest form that a search found near that site with the charge kept at the defect. Where a level lies outside the stack's gap, one of its charges is only metastable, and may lie several eV over a form that gives its carrier to the bands. A layer's band edges are calculated apart, in the same functional on a k-mesh, and lined up by the potential at its inner atoms. They are the bulk material's, and lack a thin layer's confinement, though a monolayer's are those of the lone sheet. A crystal's have r²SCAN's shift from spin–orbit coupling, which nothing else has, and a glass's lie in the tails of its bands. Against 10 measured levels of dangling bonds at Si and SiC under SiO₂, HSE06 was 0.58 eV off on average (28% of the gap). That failed our check, as it did no better between like cases than predicting no change. On Si its +1/0 levels were on average 0.31 eV too low (28%), and its 0/−1 levels 0.13 eV too high (12%). On SiC those of a C adatom over a second-layer C, which may not be the measured centre, were 2.01 eV too high (62%). Against 46 measured levels of main-group defects in bulk crystals, placed in the middle of such stacks' channels, HSE06 gave a value for 43, and was 0.13 eV off on average (7% of the gap). That missed our marks, but beat predicting no change between like cases. Against 24 measured levels of transition metals placed likewise, HSE06 was 0.18 eV off on average (13% of the gap). That passed our check. Against 9 measured levels in insulators, which are less surely assigned, HSE06 gave a value for 7, and was 0.54 eV off on average (8% of the insulator's calculated gap), mostly too low. That missed our marks, but beat predicting no change between like cases. Against 36 measured valence offsets at insulators, HSE06 was 0.73 eV off on average (36% of their size), mostly too low. That missed our marks, but beat predicting no change between like cases. HSE06's isotropic hyperfine couplings were a median of 22% from 9 measured ones. That missed our marks, but beat predicting no change between like cases. No vacancy was annealed. An ionic glass can close up around an ionised one, so charge +2 may reach lower forms, which would raise its levels. In two bulk cells of amorphous IGZO, anneals gained 0.5 to 0.9 eV, though much of that may have been the glass's own ageing."], "members": [{"member": "0%: a vacancy of O, 1.9 Å into the amorphous HfO₂ from interface 1, amorphous HfO₂ under amorphous Al₂O₃ (at O48, which was bonded to three Hf), from the valence edge of amorphous HfO₂", "note": "In HSE06 these two charges are never the lowest together. In HSE06's charge +2 every held start rebonded, so that the defect left the site at which it was made, or spread into the glass. A level to a charge that stayed includes that rearrangement, which needn't be undone when the carrier returns.", "HSE06": 4.45, "HISS": 5.22, "TASK": 3.84, "r²SCAN": 3.51}, {"member": "100%: a vacancy of O, 2.0 Å into the amorphous ZrO₂ from interface 1, amorphous ZrO₂ under amorphous Al₂O₃ (at O48, which was bonded to three Zr), from the valence edge of amorphous ZrO₂", "note": "In HSE06 the search found a lower electronic state for charge −2, whose energy is given without a relaxation of its own. In HSE06's charge +2 every held start rebonded, so that the defect left the site at which it was made, or spread into the glass. A level to a charge that stayed includes that rearrangement, which needn't be undone when the carrier returns. In r²SCAN charge +1 lies 0.30 eV lower, by its relaxation alone, once the defect has moved to a site nearby, which isn't counted here. In charge 0 the atoms ended in different forms in HSE06 and r²SCAN, so part of their difference is one of structure. A cell of twice the area moves HSE06's energy of charge +2 by -1.06 eV, −1 by -0.18 eV and −2 by -0.30 eV, so the values aren't converged to better than that. In a cell of twice the area, charge +2 and −2 relaxed to other bonds, which is part of its change there.", "HSE06": 4.59, "HISS": 5.27, "TASK": 3.96, "r²SCAN": 3.69}], "agreement": {"margin": 0.05, "HISS against HSE06": {"on_each_member's_sign": {"agree": 2, "disagree": 0}, "on_each_pair's_order": {"agree": 0, "disagree": 0, "too_close_to_tell": 1}, "mean_difference": 0.725, "mean_absolute_difference_as_percent_of_the_mean_size": 16.0, "mean_absolute_difference_in_changes_between_members_as_percent_of_their_mean_size": 64.3}, "TASK against HSE06": {"on_each_member's_sign": {"agree": 2, "disagree": 0}, "on_each_pair's_order": {"agree": 1, "disagree": 0}, "mean_difference": -0.62, "mean_absolute_difference_as_percent_of_the_mean_size": 13.7, "mean_absolute_difference_in_changes_between_members_as_percent_of_their_mean_size": 14.3}, "r²SCAN against HSE06": {"on_each_member's_sign": {"agree": 2, "disagree": 0}, "on_each_pair's_order": {"agree": 1, "disagree": 0}, "mean_difference": -0.92, "mean_absolute_difference_as_percent_of_the_mean_size": 20.4, "mean_absolute_difference_in_changes_between_members_as_percent_of_their_mean_size": 28.6}}}, {"quantity": "the level −1/−2, in eV over the valence edge that each member names", "methods_and_checks": ["Plane-wave PAW DFT, with waves that fade out about a cutoff of 510 eV and end at 561, the one k-point (¼, ¼, ¼) and 0.01 eV of Gaussian smearing. The meta-GGA r²SCAN and the screened hybrid HSE06 each relaxed all the atoms, at a fixed lattice. Each cell is a periodic stack of 200 to 350 atoms or so, and a charge's images are corrected for in a model of layered dielectrics. Each charge has the lowest form that a search found near that site with the charge kept at the defect. Where a level lies outside the stack's gap, one of its charges is only metastable, and may lie several eV over a form that gives its carrier to the bands. A layer's band edges are calculated apart, in the same functional on a k-mesh, and lined up by the potential at its inner atoms. They are the bulk material's, and lack a thin layer's confinement, though a monolayer's are those of the lone sheet. A crystal's have r²SCAN's shift from spin–orbit coupling, which nothing else has, and a glass's lie in the tails of its bands. Against 10 measured levels of dangling bonds at Si and SiC under SiO₂, HSE06 was 0.58 eV off on average (28% of the gap). That failed our check, as it did no better between like cases than predicting no change. On Si its +1/0 levels were on average 0.31 eV too low (28%), and its 0/−1 levels 0.13 eV too high (12%). On SiC those of a C adatom over a second-layer C, which may not be the measured centre, were 2.01 eV too high (62%). Against 46 measured levels of main-group defects in bulk crystals, placed in the middle of such stacks' channels, HSE06 gave a value for 43, and was 0.13 eV off on average (7% of the gap). That missed our marks, but beat predicting no change between like cases. Against 24 measured levels of transition metals placed likewise, HSE06 was 0.18 eV off on average (13% of the gap). That passed our check. Against 9 measured levels in insulators, which are less surely assigned, HSE06 gave a value for 7, and was 0.54 eV off on average (8% of the insulator's calculated gap), mostly too low. That missed our marks, but beat predicting no change between like cases. Against 36 measured valence offsets at insulators, HSE06 was 0.73 eV off on average (36% of their size), mostly too low. That missed our marks, but beat predicting no change between like cases. HSE06's isotropic hyperfine couplings were a median of 22% from 9 measured ones. That missed our marks, but beat predicting no change between like cases. No vacancy was annealed. An ionic glass can close up around an ionised one, so charge +2 may reach lower forms, which would raise its levels. In two bulk cells of amorphous IGZO, anneals gained 0.5 to 0.9 eV, though much of that may have been the glass's own ageing."], "members": [{"member": "0%: a vacancy of O, 1.9 Å into the amorphous HfO₂ from interface 1, amorphous HfO₂ under amorphous Al₂O₃ (at O48, which was bonded to three Hf), from the valence edge of amorphous HfO₂", "note": "In HSE06 these two charges are never the lowest together. In HSE06's charge +2 every held start rebonded, so that the defect left the site at which it was made, or spread into the glass. A level to a charge that stayed includes that rearrangement, which needn't be undone when the carrier returns.", "HSE06": 4.45, "HISS": 5.06, "TASK": 4.2, "r²SCAN": 3.74}, {"member": "100%: a vacancy of O, 2.0 Å into the amorphous ZrO₂ from interface 1, amorphous ZrO₂ under amorphous Al₂O₃ (at O48, which was bonded to three Zr), from the valence edge of amorphous ZrO₂", "note": "In HSE06 the search found a lower electronic state for charge −2, whose energy is given without a relaxation of its own. In HSE06's charge +2 every held start rebonded, so that the defect left the site at which it was made, or spread into the glass. A level to a charge that stayed includes that rearrangement, which needn't be undone when the carrier returns. In r²SCAN charge +1 lies 0.30 eV lower, by its relaxation alone, once the defect has moved to a site nearby, which isn't counted here. In charge 0 the atoms ended in different forms in HSE06 and r²SCAN, so part of their difference is one of structure. A cell of twice the area moves HSE06's energy of charge +2 by -1.06 eV, −1 by -0.18 eV and −2 by -0.30 eV, so the values aren't converged to better than that. In a cell of twice the area, charge +2 and −2 relaxed to other bonds, which is part of its change there.", "HSE06": 4.85, "HISS": 5.49, "TASK": 4.57}], "agreement": {"margin": 0.05, "HISS against HSE06": {"on_each_member's_sign": {"agree": 2, "disagree": 0}, "on_each_pair's_order": {"agree": 1, "disagree": 0}, "mean_difference": 0.625, "mean_absolute_difference_as_percent_of_the_mean_size": 13.4, "mean_absolute_difference_in_changes_between_members_as_percent_of_their_mean_size": 7.5}, "TASK against HSE06": {"on_each_member's_sign": {"agree": 2, "disagree": 0}, "on_each_pair's_order": {"agree": 1, "disagree": 0}, "mean_difference": -0.265, "mean_absolute_difference_as_percent_of_the_mean_size": 5.7, "mean_absolute_difference_in_changes_between_members_as_percent_of_their_mean_size": 7.5}}}, {"quantity": "the formation energy of charge +2, in eV, with atoms exchanged with their elements and the Fermi level at the valence edge that each member names", "methods_and_checks": ["Plane-wave PAW DFT, with waves that fade out about a cutoff of 510 eV and end at 561, the one k-point (¼, ¼, ¼) and 0.01 eV of Gaussian smearing. The meta-GGA r²SCAN and the screened hybrid HSE06 each relaxed all the atoms, at a fixed lattice. Each cell is a periodic stack of 200 to 350 atoms or so, and a charge's images are corrected for in a model of layered dielectrics. Each charge has the lowest form that a search found near that site with the charge kept at the defect. Where a level lies outside the stack's gap, one of its charges is only metastable, and may lie several eV over a form that gives its carrier to the bands. A layer's band edges are calculated apart, in the same functional on a k-mesh, and lined up by the potential at its inner atoms. They are the bulk material's, and lack a thin layer's confinement, though a monolayer's are those of the lone sheet. A crystal's have r²SCAN's shift from spin–orbit coupling, which nothing else has, and a glass's lie in the tails of its bands. Against 10 measured levels of dangling bonds at Si and SiC under SiO₂, HSE06 was 0.58 eV off on average (28% of the gap). That failed our check, as it did no better between like cases than predicting no change. On Si its +1/0 levels were on average 0.31 eV too low (28%), and its 0/−1 levels 0.13 eV too high (12%). On SiC those of a C adatom over a second-layer C, which may not be the measured centre, were 2.01 eV too high (62%). Against 46 measured levels of main-group defects in bulk crystals, placed in the middle of such stacks' channels, HSE06 gave a value for 43, and was 0.13 eV off on average (7% of the gap). That missed our marks, but beat predicting no change between like cases. Against 24 measured levels of transition metals placed likewise, HSE06 was 0.18 eV off on average (13% of the gap). That passed our check. Against 9 measured levels in insulators, which are less surely assigned, HSE06 gave a value for 7, and was 0.54 eV off on average (8% of the insulator's calculated gap), mostly too low. That missed our marks, but beat predicting no change between like cases. Against 36 measured valence offsets at insulators, HSE06 was 0.73 eV off on average (36% of their size), mostly too low. That missed our marks, but beat predicting no change between like cases. HSE06's isotropic hyperfine couplings were a median of 22% from 9 measured ones. That missed our marks, but beat predicting no change between like cases. No vacancy was annealed. An ionic glass can close up around an ionised one, so charge +2 may reach lower forms, which would raise its levels. In two bulk cells of amorphous IGZO, anneals gained 0.5 to 0.9 eV, though much of that may have been the glass's own ageing."], "members": [{"member": "0%: a vacancy of O, 1.9 Å into the amorphous HfO₂ from interface 1, amorphous HfO₂ under amorphous Al₂O₃ (at O48, which was bonded to three Hf), from the valence edge of amorphous HfO₂", "note": "In HSE06's charge +2 every held start rebonded, so that the defect left the site at which it was made, or spread into the glass. A level to a charge that stayed includes that rearrangement, which needn't be undone when the carrier returns.", "HSE06": -3.01, "HISS": -3.9, "r²SCAN": -1.15}, {"member": "100%: a vacancy of O, 2.0 Å into the amorphous ZrO₂ from interface 1, amorphous ZrO₂ under amorphous Al₂O₃ (at O48, which was bonded to three Zr), from the valence edge of amorphous ZrO₂", "note": "In HSE06 the search found a lower electronic state for charge −2, whose energy is given without a relaxation of its own. In HSE06's charge +2 every held start rebonded, so that the defect left the site at which it was made, or spread into the glass. A level to a charge that stayed includes that rearrangement, which needn't be undone when the carrier returns. In r²SCAN charge +1 lies 0.30 eV lower, by its relaxation alone, once the defect has moved to a site nearby, which isn't counted here. In charge 0 the atoms ended in different forms in HSE06 and r²SCAN, so part of their difference is one of structure. A cell of twice the area moves HSE06's energy of charge +2 by -1.06 eV, −1 by -0.18 eV and −2 by -0.30 eV, so the values aren't converged to better than that. In a cell of twice the area, charge +2 and −2 relaxed to other bonds, which is part of its change there.", "HSE06": -2.31, "HISS": -3.13, "r²SCAN": -0.58}], "agreement": {"margin": 0.05, "all methods": {"on_each_member's_sign": {"agree": 2, "disagree": 0}, "on_each_pair's_order": {"agree": 1, "disagree": 0}}, "HISS against HSE06": {"on_each_member's_sign": {"agree": 2, "disagree": 0}, "on_each_pair's_order": {"agree": 1, "disagree": 0}, "mean_difference": -0.855, "mean_absolute_difference_as_percent_of_the_mean_size": 32.1, "mean_absolute_difference_in_changes_between_members_as_percent_of_their_mean_size": 10.0}, "r²SCAN against HSE06": {"on_each_member's_sign": {"agree": 2, "disagree": 0}, "on_each_pair's_order": {"agree": 1, "disagree": 0}, "mean_difference": 1.79, "mean_absolute_difference_as_percent_of_the_mean_size": 67.5, "mean_absolute_difference_in_changes_between_members_as_percent_of_their_mean_size": 18.6}}}, {"quantity": "the formation energy of charge +1, in eV, with atoms exchanged with their elements and the Fermi level at the valence edge that each member names", "methods_and_checks": ["Plane-wave PAW DFT, with waves that fade out about a cutoff of 510 eV and end at 561, the one k-point (¼, ¼, ¼) and 0.01 eV of Gaussian smearing. The meta-GGA r²SCAN and the screened hybrid HSE06 each relaxed all the atoms, at a fixed lattice. Each cell is a periodic stack of 200 to 350 atoms or so, and a charge's images are corrected for in a model of layered dielectrics. Each charge has the lowest form that a search found near that site with the charge kept at the defect. Where a level lies outside the stack's gap, one of its charges is only metastable, and may lie several eV over a form that gives its carrier to the bands. A layer's band edges are calculated apart, in the same functional on a k-mesh, and lined up by the potential at its inner atoms. They are the bulk material's, and lack a thin layer's confinement, though a monolayer's are those of the lone sheet. A crystal's have r²SCAN's shift from spin–orbit coupling, which nothing else has, and a glass's lie in the tails of its bands. Against 10 measured levels of dangling bonds at Si and SiC under SiO₂, HSE06 was 0.58 eV off on average (28% of the gap). That failed our check, as it did no better between like cases than predicting no change. On Si its +1/0 levels were on average 0.31 eV too low (28%), and its 0/−1 levels 0.13 eV too high (12%). On SiC those of a C adatom over a second-layer C, which may not be the measured centre, were 2.01 eV too high (62%). Against 46 measured levels of main-group defects in bulk crystals, placed in the middle of such stacks' channels, HSE06 gave a value for 43, and was 0.13 eV off on average (7% of the gap). That missed our marks, but beat predicting no change between like cases. Against 24 measured levels of transition metals placed likewise, HSE06 was 0.18 eV off on average (13% of the gap). That passed our check. Against 9 measured levels in insulators, which are less surely assigned, HSE06 gave a value for 7, and was 0.54 eV off on average (8% of the insulator's calculated gap), mostly too low. That missed our marks, but beat predicting no change between like cases. Against 36 measured valence offsets at insulators, HSE06 was 0.73 eV off on average (36% of their size), mostly too low. That missed our marks, but beat predicting no change between like cases. HSE06's isotropic hyperfine couplings were a median of 22% from 9 measured ones. That missed our marks, but beat predicting no change between like cases. No vacancy was annealed. An ionic glass can close up around an ionised one, so charge +2 may reach lower forms, which would raise its levels. In two bulk cells of amorphous IGZO, anneals gained 0.5 to 0.9 eV, though much of that may have been the glass's own ageing."], "members": [{"member": "0%: a vacancy of O, 1.9 Å into the amorphous HfO₂ from interface 1, amorphous HfO₂ under amorphous Al₂O₃ (at O48, which was bonded to three Hf), from the valence edge of amorphous HfO₂", "note": "In HSE06's charge +2 every held start rebonded, so that the defect left the site at which it was made, or spread into the glass. A level to a charge that stayed includes that rearrangement, which needn't be undone when the carrier returns.", "HSE06": 2.55, "HISS": 2.35, "r²SCAN": 3.52}, {"member": "100%: a vacancy of O, 2.0 Å into the amorphous ZrO₂ from interface 1, amorphous ZrO₂ under amorphous Al₂O₃ (at O48, which was bonded to three Zr), from the valence edge of amorphous ZrO₂", "note": "In HSE06 the search found a lower electronic state for charge −2, whose energy is given without a relaxation of its own. In HSE06's charge +2 every held start rebonded, so that the defect left the site at which it was made, or spread into the glass. A level to a charge that stayed includes that rearrangement, which needn't be undone when the carrier returns. In r²SCAN charge +1 lies 0.30 eV lower, by its relaxation alone, once the defect has moved to a site nearby, which isn't counted here. In charge 0 the atoms ended in different forms in HSE06 and r²SCAN, so part of their difference is one of structure. A cell of twice the area moves HSE06's energy of charge +2 by -1.06 eV, −1 by -0.18 eV and −2 by -0.30 eV, so the values aren't converged to better than that. In a cell of twice the area, charge +2 and −2 relaxed to other bonds, which is part of its change there.", "HSE06": 2.08, "HISS": 1.94, "r²SCAN": 2.94}], "agreement": {"margin": 0.05, "all methods": {"on_each_member's_sign": {"agree": 2, "disagree": 0}, "on_each_pair's_order": {"agree": 1, "disagree": 0}}, "HISS against HSE06": {"on_each_member's_sign": {"agree": 2, "disagree": 0}, "on_each_pair's_order": {"agree": 1, "disagree": 0}, "mean_difference": -0.17, "mean_absolute_difference_as_percent_of_the_mean_size": 7.3, "mean_absolute_difference_in_changes_between_members_as_percent_of_their_mean_size": 12.8}, "r²SCAN against HSE06": {"on_each_member's_sign": {"agree": 2, "disagree": 0}, "on_each_pair's_order": {"agree": 1, "disagree": 0}, "mean_difference": 0.915, "mean_absolute_difference_as_percent_of_the_mean_size": 39.5, "mean_absolute_difference_in_changes_between_members_as_percent_of_their_mean_size": 23.4}}}, {"quantity": "the formation energy of charge 0, in eV, with atoms exchanged with their elements", "methods_and_checks": ["Plane-wave PAW DFT, with waves that fade out about a cutoff of 510 eV and end at 561, the one k-point (¼, ¼, ¼) and 0.01 eV of Gaussian smearing. The meta-GGA r²SCAN and the screened hybrid HSE06 each relaxed all the atoms, at a fixed lattice. Each cell is a periodic stack of 200 to 350 atoms or so, and a charge's images are corrected for in a model of layered dielectrics. Each charge has the lowest form that a search found near that site with the charge kept at the defect. Where a level lies outside the stack's gap, one of its charges is only metastable, and may lie several eV over a form that gives its carrier to the bands. A layer's band edges are calculated apart, in the same functional on a k-mesh, and lined up by the potential at its inner atoms. They are the bulk material's, and lack a thin layer's confinement, though a monolayer's are those of the lone sheet. A crystal's have r²SCAN's shift from spin–orbit coupling, which nothing else has, and a glass's lie in the tails of its bands. Against 10 measured levels of dangling bonds at Si and SiC under SiO₂, HSE06 was 0.58 eV off on average (28% of the gap). That failed our check, as it did no better between like cases than predicting no change. On Si its +1/0 levels were on average 0.31 eV too low (28%), and its 0/−1 levels 0.13 eV too high (12%). On SiC those of a C adatom over a second-layer C, which may not be the measured centre, were 2.01 eV too high (62%). Against 46 measured levels of main-group defects in bulk crystals, placed in the middle of such stacks' channels, HSE06 gave a value for 43, and was 0.13 eV off on average (7% of the gap). That missed our marks, but beat predicting no change between like cases. Against 24 measured levels of transition metals placed likewise, HSE06 was 0.18 eV off on average (13% of the gap). That passed our check. Against 9 measured levels in insulators, which are less surely assigned, HSE06 gave a value for 7, and was 0.54 eV off on average (8% of the insulator's calculated gap), mostly too low. That missed our marks, but beat predicting no change between like cases. Against 36 measured valence offsets at insulators, HSE06 was 0.73 eV off on average (36% of their size), mostly too low. That missed our marks, but beat predicting no change between like cases. HSE06's isotropic hyperfine couplings were a median of 22% from 9 measured ones. That missed our marks, but beat predicting no change between like cases. No vacancy was annealed. An ionic glass can close up around an ionised one, so charge +2 may reach lower forms, which would raise its levels. In two bulk cells of amorphous IGZO, anneals gained 0.5 to 0.9 eV, though much of that may have been the glass's own ageing."], "members": [{"member": "0%: a vacancy of O, 1.9 Å into the amorphous HfO₂ from interface 1, amorphous HfO₂ under amorphous Al₂O₃ (at O48, which was bonded to three Hf), from the valence edge of amorphous HfO₂", "note": "In HSE06's charge +2 every held start rebonded, so that the defect left the site at which it was made, or spread into the glass. A level to a charge that stayed includes that rearrangement, which needn't be undone when the carrier returns.", "HSE06": 6.49, "HISS": 6.85, "r²SCAN": 6.76}, {"member": "100%: a vacancy of O, 2.0 Å into the amorphous ZrO₂ from interface 1, amorphous ZrO₂ under amorphous Al₂O₃ (at O48, which was bonded to three Zr), from the valence edge of amorphous ZrO₂", "note": "In HSE06 the search found a lower electronic state for charge −2, whose energy is given without a relaxation of its own. In HSE06's charge +2 every held start rebonded, so that the defect left the site at which it was made, or spread into the glass. A level to a charge that stayed includes that rearrangement, which needn't be undone when the carrier returns. In r²SCAN charge +1 lies 0.30 eV lower, by its relaxation alone, once the defect has moved to a site nearby, which isn't counted here. In charge 0 the atoms ended in different forms in HSE06 and r²SCAN, so part of their difference is one of structure. A cell of twice the area moves HSE06's energy of charge +2 by -1.06 eV, −1 by -0.18 eV and −2 by -0.30 eV, so the values aren't converged to better than that. In a cell of twice the area, charge +2 and −2 relaxed to other bonds, which is part of its change there.", "HSE06": 6.29, "HISS": 6.67, "r²SCAN": 6.44}], "agreement": {"margin": 0.05, "all methods": {"on_each_member's_sign": {"agree": 2, "disagree": 0}, "on_each_pair's_order": {"agree": 1, "disagree": 0}}, "HISS against HSE06": {"on_each_member's_sign": {"agree": 2, "disagree": 0}, "on_each_pair's_order": {"agree": 1, "disagree": 0}, "mean_difference": 0.37, "mean_absolute_difference_as_percent_of_the_mean_size": 5.8, "mean_absolute_difference_in_changes_between_members_as_percent_of_their_mean_size": 10.0}, "r²SCAN against HSE06": {"on_each_member's_sign": {"agree": 2, "disagree": 0}, "on_each_pair's_order": {"agree": 1, "disagree": 0}, "mean_difference": 0.21, "mean_absolute_difference_as_percent_of_the_mean_size": 3.3, "mean_absolute_difference_in_changes_between_members_as_percent_of_their_mean_size": 60.0}}}, {"quantity": "the formation energy of charge −1, in eV, with atoms exchanged with their elements and the Fermi level at the valence edge that each member names", "methods_and_checks": ["Plane-wave PAW DFT, with waves that fade out about a cutoff of 510 eV and end at 561, the one k-point (¼, ¼, ¼) and 0.01 eV of Gaussian smearing. The meta-GGA r²SCAN and the screened hybrid HSE06 each relaxed all the atoms, at a fixed lattice. Each cell is a periodic stack of 200 to 350 atoms or so, and a charge's images are corrected for in a model of layered dielectrics. Each charge has the lowest form that a search found near that site with the charge kept at the defect. Where a level lies outside the stack's gap, one of its charges is only metastable, and may lie several eV over a form that gives its carrier to the bands. A layer's band edges are calculated apart, in the same functional on a k-mesh, and lined up by the potential at its inner atoms. They are the bulk material's, and lack a thin layer's confinement, though a monolayer's are those of the lone sheet. A crystal's have r²SCAN's shift from spin–orbit coupling, which nothing else has, and a glass's lie in the tails of its bands. Against 10 measured levels of dangling bonds at Si and SiC under SiO₂, HSE06 was 0.58 eV off on average (28% of the gap). That failed our check, as it did no better between like cases than predicting no change. On Si its +1/0 levels were on average 0.31 eV too low (28%), and its 0/−1 levels 0.13 eV too high (12%). On SiC those of a C adatom over a second-layer C, which may not be the measured centre, were 2.01 eV too high (62%). Against 46 measured levels of main-group defects in bulk crystals, placed in the middle of such stacks' channels, HSE06 gave a value for 43, and was 0.13 eV off on average (7% of the gap). That missed our marks, but beat predicting no change between like cases. Against 24 measured levels of transition metals placed likewise, HSE06 was 0.18 eV off on average (13% of the gap). That passed our check. Against 9 measured levels in insulators, which are less surely assigned, HSE06 gave a value for 7, and was 0.54 eV off on average (8% of the insulator's calculated gap), mostly too low. That missed our marks, but beat predicting no change between like cases. Against 36 measured valence offsets at insulators, HSE06 was 0.73 eV off on average (36% of their size), mostly too low. That missed our marks, but beat predicting no change between like cases. HSE06's isotropic hyperfine couplings were a median of 22% from 9 measured ones. That missed our marks, but beat predicting no change between like cases. No vacancy was annealed. An ionic glass can close up around an ionised one, so charge +2 may reach lower forms, which would raise its levels. In two bulk cells of amorphous IGZO, anneals gained 0.5 to 0.9 eV, though much of that may have been the glass's own ageing."], "members": [{"member": "0%: a vacancy of O, 1.9 Å into the amorphous HfO₂ from interface 1, amorphous HfO₂ under amorphous Al₂O₃ (at O48, which was bonded to three Hf), from the valence edge of amorphous HfO₂", "note": "In HSE06's charge +2 every held start rebonded, so that the defect left the site at which it was made, or spread into the glass. A level to a charge that stayed includes that rearrangement, which needn't be undone when the carrier returns.", "HSE06": 10.94, "HISS": 12.06, "r²SCAN": 10.27}, {"member": "100%: a vacancy of O, 2.0 Å into the amorphous ZrO₂ from interface 1, amorphous ZrO₂ under amorphous Al₂O₃ (at O48, which was bonded to three Zr), from the valence edge of amorphous ZrO₂", "note": "In HSE06 the search found a lower electronic state for charge −2, whose energy is given without a relaxation of its own. In HSE06's charge +2 every held start rebonded, so that the defect left the site at which it was made, or spread into the glass. A level to a charge that stayed includes that rearrangement, which needn't be undone when the carrier returns. In r²SCAN charge +1 lies 0.30 eV lower, by its relaxation alone, once the defect has moved to a site nearby, which isn't counted here. In charge 0 the atoms ended in different forms in HSE06 and r²SCAN, so part of their difference is one of structure. A cell of twice the area moves HSE06's energy of charge +2 by -1.06 eV, −1 by -0.18 eV and −2 by -0.30 eV, so the values aren't converged to better than that. In a cell of twice the area, charge +2 and −2 relaxed to other bonds, which is part of its change there.", "HSE06": 10.87, "HISS": 11.94, "r²SCAN": 10.13}], "agreement": {"margin": 0.05, "all methods": {"on_each_member's_sign": {"agree": 2, "disagree": 0}, "on_each_pair's_order": {"agree": 1, "disagree": 0}}, "HISS against HSE06": {"on_each_member's_sign": {"agree": 2, "disagree": 0}, "on_each_pair's_order": {"agree": 1, "disagree": 0}, "mean_difference": 1.1, "mean_absolute_difference_as_percent_of_the_mean_size": 10.0, "mean_absolute_difference_in_changes_between_members_as_percent_of_their_mean_size": 71.4}, "r²SCAN against HSE06": {"on_each_member's_sign": {"agree": 2, "disagree": 0}, "on_each_pair's_order": {"agree": 1, "disagree": 0}, "mean_difference": -0.705, "mean_absolute_difference_as_percent_of_the_mean_size": 6.5, "mean_absolute_difference_in_changes_between_members_as_percent_of_their_mean_size": 100.0}}}, {"quantity": "the formation energy of charge −2, in eV, with atoms exchanged with their elements and the Fermi level at the valence edge that each member names", "methods_and_checks": ["Plane-wave PAW DFT, with waves that fade out about a cutoff of 510 eV and end at 561, the one k-point (¼, ¼, ¼) and 0.01 eV of Gaussian smearing. The meta-GGA r²SCAN and the screened hybrid HSE06 each relaxed all the atoms, at a fixed lattice. Each cell is a periodic stack of 200 to 350 atoms or so, and a charge's images are corrected for in a model of layered dielectrics. Each charge has the lowest form that a search found near that site with the charge kept at the defect. Where a level lies outside the stack's gap, one of its charges is only metastable, and may lie several eV over a form that gives its carrier to the bands. A layer's band edges are calculated apart, in the same functional on a k-mesh, and lined up by the potential at its inner atoms. They are the bulk material's, and lack a thin layer's confinement, though a monolayer's are those of the lone sheet. A crystal's have r²SCAN's shift from spin–orbit coupling, which nothing else has, and a glass's lie in the tails of its bands. Against 10 measured levels of dangling bonds at Si and SiC under SiO₂, HSE06 was 0.58 eV off on average (28% of the gap). That failed our check, as it did no better between like cases than predicting no change. On Si its +1/0 levels were on average 0.31 eV too low (28%), and its 0/−1 levels 0.13 eV too high (12%). On SiC those of a C adatom over a second-layer C, which may not be the measured centre, were 2.01 eV too high (62%). Against 46 measured levels of main-group defects in bulk crystals, placed in the middle of such stacks' channels, HSE06 gave a value for 43, and was 0.13 eV off on average (7% of the gap). That missed our marks, but beat predicting no change between like cases. Against 24 measured levels of transition metals placed likewise, HSE06 was 0.18 eV off on average (13% of the gap). That passed our check. Against 9 measured levels in insulators, which are less surely assigned, HSE06 gave a value for 7, and was 0.54 eV off on average (8% of the insulator's calculated gap), mostly too low. That missed our marks, but beat predicting no change between like cases. Against 36 measured valence offsets at insulators, HSE06 was 0.73 eV off on average (36% of their size), mostly too low. That missed our marks, but beat predicting no change between like cases. HSE06's isotropic hyperfine couplings were a median of 22% from 9 measured ones. That missed our marks, but beat predicting no change between like cases. No vacancy was annealed. An ionic glass can close up around an ionised one, so charge +2 may reach lower forms, which would raise its levels. In two bulk cells of amorphous IGZO, anneals gained 0.5 to 0.9 eV, though much of that may have been the glass's own ageing."], "members": [{"member": "0%: a vacancy of O, 1.9 Å into the amorphous HfO₂ from interface 1, amorphous HfO₂ under amorphous Al₂O₃ (at O48, which was bonded to three Hf), from the valence edge of amorphous HfO₂", "note": "In HSE06's charge +2 every held start rebonded, so that the defect left the site at which it was made, or spread into the glass. A level to a charge that stayed includes that rearrangement, which needn't be undone when the carrier returns.", "HSE06": 15.4, "HISS": 17.13, "r²SCAN": 14.01}, {"member": "100%: a vacancy of O, 2.0 Å into the amorphous ZrO₂ from interface 1, amorphous ZrO₂ under amorphous Al₂O₃ (at O48, which was bonded to three Zr), from the valence edge of amorphous ZrO₂", "note": "In HSE06 the search found a lower electronic state for charge −2, whose energy is given without a relaxation of its own. In HSE06's charge +2 every held start rebonded, so that the defect left the site at which it was made, or spread into the glass. A level to a charge that stayed includes that rearrangement, which needn't be undone when the carrier returns. In r²SCAN charge +1 lies 0.30 eV lower, by its relaxation alone, once the defect has moved to a site nearby, which isn't counted here. In charge 0 the atoms ended in different forms in HSE06 and r²SCAN, so part of their difference is one of structure. A cell of twice the area moves HSE06's energy of charge +2 by -1.06 eV, −1 by -0.18 eV and −2 by -0.30 eV, so the values aren't converged to better than that. In a cell of twice the area, charge +2 and −2 relaxed to other bonds, which is part of its change there.", "HSE06": 15.73, "HISS": 17.43}], "agreement": {"margin": 0.05, "all methods": {"on_each_member's_sign": {"agree": 2, "disagree": 0}, "on_each_pair's_order": {"agree": 1, "disagree": 0}}, "HISS against HSE06": {"on_each_member's_sign": {"agree": 2, "disagree": 0}, "on_each_pair's_order": {"agree": 1, "disagree": 0}, "mean_difference": 1.71, "mean_absolute_difference_as_percent_of_the_mean_size": 11.0, "mean_absolute_difference_in_changes_between_members_as_percent_of_their_mean_size": 9.1}}}]}